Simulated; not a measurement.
{"formula": "Mg3H5F", "space_group": "P2/m", "property": "spin–orbit splittings at the band edges", "method": {"name": "r²SCAN with spin–orbit coupling", "program": "dft", "known_error": "In our tests on 11 semiconductors with no atom heavier than tellurium, r²SCAN's split-off energies were typically 5% under the measured ones (in Carrier and Wei, arXiv:cond-mat/0403409), while its gaps are usually too narrow, and its spin splittings have had only one test against measurement (Sakano et al., arXiv:1205.3005)."}, "notes": ["The bands, and so the gap, were made self-consistent with spin–orbit coupling, with no atom moved.", "The crystal has an inversion, which with time reversal keeps every level twofold, so no band's spins are split.", "Coordinates of k are in the reciprocal axes of the conventional cell.", "The remaining notes are on the crystal's structure and ground state.", "The gap in r²SCAN is typically 20 to 30% too narrow, by our tests."], "structure": {"cell": {"a": 4.519, "b": 3.006, "c": 13.54, "beta": 90.68}, "sites": [["Mg", "1a", 0, 0, 0], ["Mg", "1h", 0.5, 0.5, 0.5], ["Mg", "2m", 0.0069, 0, 0.6653], ["Mg", "2n", 0.494, 0.5, 0.8355], ["H", "2m", 0.2977, 0, 0.4371], ["H", "2m", 0.3024, 0, 0.7694], ["H", "2m", 0.3134, 0, 0.0982], ["H", "2n", 0.1879, 0.5, 0.9338], ["H", "2n", 0.2035, 0.5, 0.6018], ["F", "2n", 0.1983, 0.5, 0.2677]], "relaxed_in": "r²SCAN", "starting_structure": "a calculated one from the Alexandria database"}, "values": {"r²SCAN_gap_without_the_coupling_eV": 4.65, "r²SCAN_gap_with_the_coupling_eV": 4.65, "valence_top_at": "near k = (0.04, 0.11, −0.42)", "conduction_bottom_at": "zone-boundary point k = (0.5, 0.5, 0)", "valence_spin_splitting_meV": 0, "valence_spin_splitting_coefficient_α_eV_Å": 0, "conduction_spin_splitting_meV": 0, "conduction_spin_splitting_coefficient_α_eV_Å": 0}, "ground_state": {"method": "r²SCAN", "program": "dft", "energy_above_hull_meV_per_atom": 11, "magnetic_order": "none"}, "notes_on_the_results": {"notes": ["Without the coupling, neither edge is a threefold level that lies clear of the other bands, so no split-off energy is given."]}, "run_times": {"this_property": ["r²SCAN+SOC single point with band energies (18 atoms, 48 k-points, with a search for the band edges over many further k-points): 5 s on 16 vCPUs (AMD EPYC)."]}}